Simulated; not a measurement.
{"capacitor": "A film of polar (Pca2₁) ZrO₂ (001), 8 cation planes thick, at the polar bulk's lattice, between Re(0001) electrodes", "model": "It's a periodic stack at 0 K, which starts as one domain with abrupt, coherent interfaces, though the search may move their outermost anions. One slab of the electrode joins the film's top to the next image's bottom, which shorts the capacitor. The cell's area is 26.7 Å², each plane has 2 of the film's cations, and the electrodes are strained onto it. Unless a change is named, the film starts stoichiometric, with each face ending in half of a plane of O, one for each outermost cation. Polarisation is counted from the cubic fluorite's, with every O kept between its two planes of cations.", "method": "Plane-wave PAW DFT in VASP 6.6.1 at 520 eV, with 6 irreducible k-points, Gaussian smearing of 0.15 eV and no spin. For each face the learned potential PET-MAD proposed structures, from a basin-hopping search of the registry and the outermost atoms' places, at one orientation of the electrode. Where it found several low ones, they were ranked by three DFT steps each, in a film of 6 cation planes whose middle was held as in the bulk. The whole stack's atoms and its third cell vector were then relaxed in r²SCAN+rVV10, with PET-MAD proposing the steps. Every other method is a single point on that structure. A barrier is the distance from the Fermi level to the film's band edge, extrapolated to its outermost cations along the straight line of the electrostatic potential at its middle's atoms, whose slope is the field. In a polar (001) fluorite that line is fitted with a tail from each face, which falls to 31% a plane, so its field is the one that the middle would have without the faces' distortions. r²SCAN+rVV10's edges are those of a crystal that repeats the film's middle, on a Γ-centred mesh and without spin–orbit coupling. Each other method's edges are those, moved by its difference from r²SCAN+rVV10 in the bulk. r²SCAN+rVV10, PBEsol, LDA and RPBE, whose gaps are too small, are each self-consistent in the whole stack, as is TASK, whose gap is wider. The values with HSE06's edges keep r²SCAN+rVV10's potential and Fermi level in the stack. The polarisation is the Berry phase of the crystal that repeats the middle, and the displacement field adds the electrons' response to the film's field, by PBEsol's optical permittivity. A layer's offset is null where it lacks a fifth or more of the bulk's anions. A contact is a pair within 1.2 times the sum of its covalent radii, and isn't a bond where anions lie between two metals.", "known_errors": "These ideal interfaces miss our marks against measured ones, which are rough, oxidised and full of defects. Our 52 barriers with HSE06's edges are a mean of 0.6 eV (28%) off, counting three that we couldn't calculate as wholly wrong, and their changes between electrodes 0.47 eV (94%), with 71% of signs right. In GaN the Fermi level always came out too near the valence band, by up to 1.2 eV. In our own tests, HSE06 in the whole stack differed from its edges alone by a mean of 0.15 eV, and by up to 0.7 (25%). An electrode twice as thick moved two stacks' barriers by up to 0.07 eV (3%), and Quantum ESPRESSO matched VASP's PBEsol barriers to a mean of 0.01 eV (under 1%). The barriers' changes on switching also miss our mark. Eight are a mean of 0.7 eV (130%) from measured ones, which is worse than guessing no change. SrRuO₃'s screening length on BaTiO₃ is 2.1 and 3.4 times two measured ones. An electrode twice as thick moved two stacks' changes by 0.05 eV (14 and 10%). Faces of nearly the same energy can have very different barriers, and the search can miss a lower one. Between HfO₂, Hf₀.₅Zr₀.₅O₂ and ZrO₂ on one electrode, beyond the usual shift between those films, 30% of the barriers differed by over 0.25 eV (14% of their mean), and the worst by 2.5 eV, which can reverse the change on switching. So such a difference may come from the face that was found, and not from the film or electrode.", "numerical_checks": "The relaxation took 7 DFT points, and left a largest force of 0.015 eV/Å. With the faces' tails fitted, r²SCAN+rVV10's voltage across the film, as the top's barrier less the bottom's, is 0.90 V, where a plain line gives 0.59. A single point with spin ended with no moment over 0.05 µB. A finer k-mesh moves PBEsol's barriers by up to 0.006 eV (0.2% of its gap), and the voltage across the film from 0.833 to 0.826 V (by 1%).", "doubts": ["The electrode is strained by up to 6.0%."], "the_film's_bulk": {"lattice": "stress-free", "atoms_in_its_cell": 12, "that_cell's_r²SCAN+rVV10_edges_A": [5.269, 5.059, 5.081], "angles_deg": [90.0, 90.0, 90.0], "gaps_eV": {"r²SCAN+rVV10": 4.39, "PBEsol": 3.83, "LDA": 3.79, "RPBE": 3.93, "TASK": 5.1, "HSE06": 5.53}, "the_polar_phase's_r²SCAN+rVV10_polarisation_across_the_film_uC_per_cm2": 54.3, "its_PBEsol_optical_permittivity": 5.43}, "the_electrodes": {"crystal": "hcp Re", "face": "Re(0001)", "r²SCAN+rVV10_bulk_a_b_c_A": [2.756, 2.756, 4.456], "principal_strains_to_fit_the_film_percent": [6.0, -4.4], "atomic_planes": 6, "atoms_in_its_first_plane": {"Re": 4}}, "on_switching": {"about": "The downward state is the upward one inverted. Each polarity has its own lowest interfaces, so these include any change in their bonding or registry, which a real electrode may not follow. The effective screening length is ε₀ times the barrier's change over the displacement field's, and is negative where that bonding outweighs the imperfect screening.", "either_electrode": {"electron_barrier_with_the_polarisation_pointing_away_less_towards_it_eV": {"r²SCAN+rVV10": -0.9, "PBEsol": -0.83, "LDA": -0.81, "RPBE": -0.85, "TASK": -0.99, "the_methods_agree_in_sign": "yes", "PBEsol_on_a_finer_k-mesh": -0.83}, "r²SCAN+rVV10_effective_screening_length_A": -0.062}}, "polarised_upwards": {"outcome": "It stays polar, with 114% of the bulk's polarisation across its middle.", "between_the_outermost_cation_planes_A": 17.66, "barriers_at_the_bottom_and_top_eV": {"HSE06's edges on r²SCAN+rVV10's line-up": {"for_electrons": [1.81, 2.71], "for_holes": [3.76, 2.87]}, "r²SCAN+rVV10": {"for_electrons": [1.4, 2.3], "for_holes": [3.04, 2.14]}, "PBEsol": {"for_electrons": [1.18, 2.01], "for_holes": [2.69, 1.86]}, "LDA": {"for_electrons": [1.15, 1.96], "for_holes": [2.69, 1.88]}, "RPBE": {"for_electrons": [1.22, 2.08], "for_holes": [2.75, 1.9]}, "TASK": {"for_electrons": [1.68, 2.66], "for_holes": [3.47, 2.48]}, "PBEsol_on_a_finer_k-mesh": {"for_electrons": [1.19, 2.01], "for_holes": [2.69, 1.86]}}, "upward_field_in_the_film_MV_per_cm": {"r²SCAN+rVV10": 5.1, "PBEsol": 4.7, "LDA": 4.6, "RPBE": 4.8, "TASK": 5.6}, "r²SCAN+rVV10_in_the_middle": {"upward_polarisation_of_its_structure_at_no_field_uC_per_cm2": 62.1, "upward_displacement_field_uC_per_cm2": 64.5, "strain_across_the_film_percent": -0.4}, "r²SCAN+rVV10_cation_planes_from_the_bottom": {"height_A": [0.0, 2.52, 5.06, 7.6, 10.13, 12.65, 15.16, 17.66], "cations'_offset_above_their_layer's_anions_A": [null, 0.3, 0.32, 0.33, 0.33, 0.34, 0.34, null], "that_offset_in_the_bulk_A": [0.29, 0.29, 0.29, 0.29, 0.29, 0.29, 0.29, 0.29], "states_at_the_Fermi_level_per_eV_and_cation": [0.14, 0.0079, 0.00042, 3.9e-05, 3.9e-05, 0.00044, 0.0049, 0.1], "cations'_mean_Bader_charge_e": [2.45, 2.67, 2.68, 2.68, 2.68, 2.68, 2.68, 2.38]}, "r²SCAN+rVV10_interfaces": {"bottom": {"outermost_cations_to_the_electrode's_first_plane_A": 2.74, "that_plane's_buckling_A": 0.04, "outermost_non-metals'_heights_beyond_those_cations_A": {"O": [1.29, 1.35]}, "contacts_from_the_film_to_the_electrode": [{"pair": "O–Re", "per_nm2": 22.5, "shortest_and_mean_A": [2.07, 2.15]}, {"pair": "Zr–Re", "per_nm2": 30.0, "shortest_and_mean_A": [3.0, 3.36]}], "Bader_charge_of_the_electrode's_nearer_half_e_per_nm2": 2.84, "outermost_non-metals'_mean_Bader_charges_e": {"O": -1.19}, "search": "PET-MAD relaxed 192 structures, and DFT tried 4. In J/m² over the chosen one they had 0.00, 0.02, 0.02, 0.17 in r²SCAN+rVV10, roughly, and 0.00, 0.07, 0.25, 0.27 on PET-MAD."}, "top": {"outermost_cations_to_the_electrode's_first_plane_A": 2.56, "that_plane's_buckling_A": 0.08, "outermost_non-metals'_heights_beyond_those_cations_A": {"O": [0.39, 0.39]}, "contacts_from_the_film_to_the_electrode": [{"pair": "O–Re", "per_nm2": 7.5, "shortest_and_mean_A": [2.14, 2.15]}, {"pair": "Zr–Re", "per_nm2": 30.0, "shortest_and_mean_A": [2.87, 3.22]}], "Bader_charge_of_the_electrode's_nearer_half_e_per_nm2": -1.05, "outermost_non-metals'_mean_Bader_charges_e": {"O": -1.24}, "search": "PET-MAD relaxed 192 structures, and DFT tried 2. In J/m² over the chosen one they had 0.00, 0.08 in r²SCAN+rVV10, roughly, and 0.00, 0.30 on PET-MAD."}}, "r²SCAN+rVV10_structure": {"formula": "O32Zr16Re24", "cell_A": [[0.0, 5.059, 0.0], [-5.269, 0.0, 0.0], [1.202, -1.841, 33.94]], "atoms_x_y_z_A": "Re -2.12 1.46 -7.17; Re -0.81 3.99 -7.15; Re -3.44 4.01 -7.12; Re -4.77 1.48 -7.11; Re -3.45 0.58 -4.88; Re -4.76 3.11 -4.87; Re -0.81 0.52 -4.84; Re -2.13 3.06 -4.84; Re -2.10 1.42 -2.76; Re -4.84 1.49 -2.74; Re -0.83 3.94 -2.74; Re -3.37 4.01 -2.72; O -3.53 0.68 -1.35; O -4.67 3.23 -1.29; Zr -2.86 2.41 0.00; Zr -0.11 4.93 0.00; O -1.82 0.86 0.73; O -4.49 1.46 0.87; O -1.22 3.47 1.06; O -3.84 3.91 1.15; Zr -2.51 4.93 2.50; Zr -5.15 2.55 2.53; O -0.74 0.86 3.22; O -3.36 1.56 3.23; O -1.46 3.55 3.71; O -4.09 3.94 3.74; Zr -2.83 2.57 5.06; Zr -0.20 4.93 5.06; O -4.61 1.59 5.71; O -1.98 0.85 5.72; O -1.26 3.54 6.29; O -3.90 3.95 6.30; Zr -2.50 4.92 7.60; Zr -5.13 2.57 7.60; O -3.34 1.60 8.23; O -0.71 0.83 8.23; O -4.06 3.95 8.84; O -1.42 3.53 8.84; Zr -2.84 2.57 10.13; Zr -0.20 4.92 10.13; O -4.64 1.61 10.74; O -2.00 0.82 10.74; O -3.92 3.96 11.38; O -1.28 3.53 11.38; Zr -2.50 4.92 12.65; Zr -5.13 2.57 12.65; O -0.67 0.79 13.21; O -3.31 1.64 13.22; O -4.04 3.97 13.93; O -1.41 3.52 13.93; Zr -2.86 2.56 15.16; Zr -0.23 4.92 15.16; O -2.06 0.77 15.63; O -4.69 1.66 15.64; O -4.00 3.99 16.51; O -1.36 3.50 16.51; Zr -2.49 4.91 17.66; Zr -5.13 2.57 17.67; O -3.41 1.56 18.06; O -0.79 0.87 18.06; Re -3.53 1.29 20.18; Re -0.90 1.14 20.19; Re -4.83 3.78 20.26; Re -2.21 3.68 20.26; Re -4.87 2.13 22.32; Re -3.54 4.72 22.35; Re -2.23 2.12 22.36; Re -0.92 4.67 22.39; Re -4.87 3.75 24.61; Re -0.92 1.21 24.62; Re -2.25 3.75 24.63; Re -3.56 1.24 24.64"}}, "run_times": ["r²SCAN+rVV10 relaxation of the film's bulk crystal in VASP (12 atoms): 608 s on 32 vCPUs (AMD EPYC).", "r²SCAN+rVV10, PBEsol, LDA, RPBE, TASK band edges of the film's bulk crystal in VASP (12 atoms): 92 s on 32 vCPUs (AMD EPYC).", "HSE06 band edges of the film's bulk crystal in VASP (12 atoms): 2,387 s on 32 vCPUs (AMD EPYC).", "r²SCAN+rVV10 Berry phases and PBEsol optical permittivity of the film's bulk crystal in VASP (12 atoms): 736 s on 32 vCPUs (AMD EPYC).", "r²SCAN+rVV10 relaxation of an electrode's bulk crystal in VASP (2 atoms): 252 s on 16 vCPUs (AMD EPYC).", "search for an interface's structure with the learned potential PET-MAD, 2 runs (48 atoms): 232 to 334 s each on 32 vCPUs (AMD EPYC).", "first relaxation of a capacitor with the learned potential PET-MAD, 6 runs (60 to 72 atoms): 15 to 21 s each on 8 vCPUs (AMD EPYC, Intel Xeon).", "r²SCAN+rVV10 relaxation of a capacitor in VASP, with steps from PET-MAD, 6 runs (60 to 72 atoms): 1,062 to 1,786 s each on 32 vCPUs (AMD EPYC, Intel Xeon).", "r²SCAN+rVV10 single point of a capacitor in VASP, with Bader charges by critic2 (72 atoms): 460 s on 32 vCPUs (AMD EPYC).", "PBEsol, LDA, RPBE single points of a capacitor in VASP (72 atoms): 709 s on 32 vCPUs (AMD EPYC).", "PBEsol single point of a capacitor in VASP (72 atoms): 434 s on 32 vCPUs (AMD EPYC).", "r²SCAN+rVV10 single point of a capacitor with spin in VASP (72 atoms): 1,139 s on 32 vCPUs (AMD EPYC).", "TASK single point of a capacitor in VASP (72 atoms): 421 s on 32 vCPUs (AMD EPYC).", "r²SCAN+rVV10 band edges and Berry phase of a crystal that repeats the film's middle in VASP (12 atoms): 188 s on 32 vCPUs (AMD EPYC)."]}